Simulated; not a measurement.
{"formula": "KTl2Sc3F12", "space_group": "R-3m", "property": "refractive index and optical absorption", "method": {"name": "r²SCAN by independent particles, moved to HSE06's gap, without excitons, local fields, phonons or spin–orbit coupling", "program": "dft", "known_error": "In our tests on 54 crystals with direct gaps over 1.2 eV, it missed the refractive index measured below the gap by 3% on average, while Abbe numbers were about a quarter too high, and absorption near the edge was often only half the measured."}, "notes": ["If p, d or f levels of Tl form a band edge, spin–orbit coupling mixes them, which can brighten a weak or forbidden transition, though not one that parity forbids, and can shrink the spread between polarisations.", "The onsets share the error of HSE06's gap. In our tests on ten halides of Tl or Pb, HSE06 without spin–orbit coupling missed the measured gap by 0.3 eV on average, either way.", "In our tests on five halides of Tl or Pb, HSE06's gap with the coupling was 0.4 to 1.0 eV narrower than the measured one.", "The remaining notes are on the crystal's structure and ground state.", "The gap of a halide in r²SCAN is typically 25 to 35% too narrow, by our tests."], "caution": "Some of these results are doubtful; see the notes after them.", "structure": {"cell": {"a": 7.781, "c": 17.858}, "sites": [["K", "3a", 0, 0, 0], ["Tl", "6c", 0, 0, 0.3704], ["Sc", "9d", 0.5, 0, 0.5], ["F", "18h", 0.1214, 0.8786, 0.1487], ["F", "18h", 0.1414, 0.8586, 0.7246]], "relaxed_in": "r²SCAN", "starting_structure": "a calculated one from the Alexandria database"}, "values": {"refractive_index_at_long_wavelengths": 1.56, "electronic_permittivity": 2.43, "refractive_index_at_589_nm": 1.58, "refractive_index_at_589_nm_by_polarisation": {"across c": 1.56, "along c": 1.61}, "birefringence_at_long_wavelengths": 0.048, "birefringence_at_589_nm": 0.051, "abbe_number": 49, "onset_of_direct_absorption_at_1_per_μm_eV": 7.11, "onset_above_band_gap_eV": 0.5, "onset_of_direct_absorption_at_10_per_μm_eV": 7.21, "direct_absorption_at_589_nm_per_μm": 0, "efficiency_of_an_ideal_solar_cell_0.5_μm_thick_by_direct_absorption_percent": 0.0}, "ground_state": {"method": "r²SCAN", "program": "dft", "energy_above_hull_meV_per_atom": 16, "magnetic_order": "none"}, "notes_on_the_results": {"notes": ["Every transition is moved up by 1.13 eV, which makes the least direct gap 6.79 eV, as in HSE06. The band gap in HSE06 is 6.61 eV, and without phonons nothing is absorbed between the two.", "The transition across r²SCAN's least direct gap, at Γ, is forbidden or nearly so: its Kane energy 2|p|²/m is under 0.01 eV. The first transition at that point whose mean Kane energy is 1 eV or more lies 0.80 eV higher.", "Direct absorption that is under 1 per μm, but can still matter in a thick piece, begins at the least direct gap of 6.79 eV.", "Some polarisation reaches 1 per μm at 6.96 eV, and at 7.11 eV all of them do, a spread of 0.15 eV. By axis, it is first reached at 7.11 eV across c and 6.96 eV along c. In between, the strongest absorption falls back to 0.79 per μm, at 7.08 eV.", "Up to 14 eV, the mean ε₂, smoothed by 0.1 eV, has peaks of 3.2 at 7.7 eV, 3.3 at 8.9 eV, 3.4 at 9.5 eV and 2.4 at 12.1 eV.", "Spin–orbit coupling, which is left out, narrows the least direct gap by 0.39 eV, and may move the onsets by as much."]}, "run_times": {"this_property": ["HSE06 single point with band energies, 2 runs (18 atoms, 3×3×3 k-mesh): 15 s (bands at 1 k-point) and 17 s (bands at 3 k-points) on 16 vCPUs (Intel Xeon).", "r²SCAN single point with independent-particle optics (18 atoms, 4×4×4 k-mesh, 159 bands, k·p interpolation between the k-points): 73 s on 4 vCPUs (Intel Xeon).", "r²SCAN single point with independent-particle optics (18 atoms, 4×4×4 k-mesh, 1 k-point for the optics, 57 empty bands): 24 s on 4 vCPUs (Intel Xeon).", "Together these used 15 vCPU-minutes."]}}